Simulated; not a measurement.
{"formula": "Ca2Ag3Au2", "space_group": "C2/m", "property": "electric field gradients and quadrupole couplings", "method": {"name": "r²SCAN", "program": "dft", "known_error": "These runs use's own PAW data, which differ from the ground state's."}, "notes": ["The gradients are for atoms at rest. Vzz is the tensor's principal value of largest size. A coupling is the size of eQVzz/h, for the isotope's tabulated quadrupole moment Q (Stone, IAEA, INDC(NDS)-0833, 2021). A site's number counts its element's sites in the structure's order.", "Spin–orbit coupling is left out, which can move the gradients at and beside Au. In our tests it moved some heavy elements' by next to nothing, and Bi's in Bi₂Se₃ by over half."], "caution": "Some of these results are doubtful; see the notes after them.", "values": {"sites": {"Ca": {"Vzz_1e21_V_per_m2": -1.03, "asymmetry": 0.87, "isotope": "43Ca", "quadrupole_coupling_size_MHz": 1.02, "highest_NQR_line_MHz": 0.201}, "Ag1": {"Vzz_1e21_V_per_m2": -8.31, "asymmetry": 0.22}, "Ag2": {"Vzz_1e21_V_per_m2": 6.59, "asymmetry": 0.31}, "Au": {"Vzz_1e21_V_per_m2": -23.8, "asymmetry": 0.83, "Vzz_axis": "at 17° to its shortest bond (to Au)", "isotope": "197Au", "quadrupole_coupling_size_MHz": 315, "highest_NQR_line_MHz": 175}}}, "structure": {"cell": {"a": 10.273, "b": 4.106, "c": 7.267, "beta": 95.61}, "sites": [["Ca", "4i", 0.3816, 0, 0.6745], ["Ag", "2a", 0, 0, 0], ["Ag", "4i", 0.3096, 0, 0.1088], ["Au", "4i", 0.0953, 0, 0.6486]], "relaxed_in": "r²SCAN", "starting_structure": "a calculated one from the Alexandria database"}, "ground_state": {"method": "r²SCAN", "program": "dft", "energy_above_hull_meV_per_atom": 43, "magnetic_order": "none"}, "notes_on_the_results": {"notes": ["By Löwdin's projections in the DFT code, Au's d orbitals hold 9.72 electrons, and dxy + dx²−y² − (dxz + dyz)/2 − dz² is +0.01, with z along the axis of Vzz. These counts move charge from anions to cations, so they compare only between sites with like neighbours, and to about 0.03 electron. A positive imbalance makes Vzz more positive, but uneven p orbitals, which aren't counted, often outweigh it.", "The gradient at Au is less sure than the known error says. Those of linear gold(I) were 11 to 38% too small, and those of square-planar gold(III) up to 1.9 mm/s off, most of all where the measured one is near zero.", "At Ca, Ag1 and Ag2, a coarser mesh of k-points may change the gradient by up to a quarter, or by 0.04 × 10²¹ V/m² where it is small.", "Where the asymmetry is near 1, Vzz's sign and axis say little.", "The remaining notes are on the crystal's structure and ground state.", "Another structure of this formula, one from Alexandria in space group C2/m too but with its atoms arranged differently, lies 21 meV per atom below the crystal."]}, "run_times": {"this_property": ["r²SCAN single point with electric field gradients (7 atoms, 2,916 k-points): 44 s on 16 vCPUs (Intel Xeon).", "r²SCAN single point with electric field gradients on a coarser k-mesh as a check (7 atoms, 1,344 k-points): 98 s on 4 vCPUs (Intel Xeon).", "r²SCAN single point (7 atoms, 576 k-points): 61 s on 4 vCPUs (Intel Xeon).", "Together these used 22 vCPU-minutes."]}}